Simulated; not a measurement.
{"formula": "MgGa2GeO6", "space_group": "C2/c", "property": "large polarons", "method": {"name": "r²SCAN, by Fröhlich's model and Feynman's solution of it, from the band masses, the Born charges and the vibrations at Γ", "program": "dft", "known_error": "In our tests on six simple semiconductors and halides, the electrons' coupling lay within 20% of the value that follows from measurements in five (listed by Devreese, arXiv:cond-mat/0004497) and was half of it in CuCl (whose measured phonon we took from memory), and holes, edges of d or f bands and compounds of Pb, Bi or Po weren't tested."}, "notes": ["Masses are in electron masses, at the polar phonons' energy from each band edge, and α is the Fröhlich coupling. The model leaves out short-range forces, which can trap a carrier whatever its α.", "Here k is in the reciprocal vectors of the cell that is given.", "The remaining notes are on the crystal's structure and ground state.", "The gap in r²SCAN is typically 20 to 30% too narrow, by our tests."], "caution": "Some of these results are doubtful; see the notes after them.", "values": {"electron_frohlich_coupling": 1.93, "electron_polaron_binding_meV": 122, "electron_polaron_mass_m_e": 0.51, "hole_frohlich_coupling": null, "hole_polaron_binding_meV": null, "hole_polaron_mass_m_e": null, "mean_longitudinal_polar_phonon_meV": 61}, "structure": {"cell": {"a": 9.076, "b": 10.339, "c": 5.5, "beta": 114.21}, "sites": [["Mg", "4e", 0, 0.0986, 0.25], ["Ga", "8f", 0.1383, 0.4182, 0.1787], ["Ge", "4e", 0, 0.8155, 0.25], ["O", "8f", 0.1076, 0.2434, 0.0726], ["O", "8f", 0.1174, 0.4293, 0.4961], ["O", "8f", 0.1234, 0.0747, 0.6673]], "relaxed_in": "r²SCAN", "starting_structure": "a calculated one from the Alexandria database"}, "ground_state": {"method": "r²SCAN", "program": "dft", "energy_above_hull_meV_per_atom": 126, "magnetic_order": "none"}, "notes_on_the_results": {"notes": ["ε∞ is 3.28 and ε₀ is 11.8, and 1/ε∞ − 1/ε₀, as a mean over directions, is 0.211. The longitudinal polar modes that screen most lie between 28 and 105 meV. One mean stands for them only roughly.", "Electrons, at Γ: the conductivity mass is 0.35, and α uses ⟨√m⟩² = 0.35. Summed over the polar modes, α is 1.93, and with a mean phonon of 61 meV the length √(ħ/2mω) is 13.3 Å. The polaron is bound by 122 meV, and its mass is 0.51.", "Holes, at Γ: the conductivity mass is 4.7, and α uses ⟨√m⟩² = 7.2. Summed over the polar modes, α is 8.45, and with a mean phonon of 62 meV the length √(ħ/2mω) is 2.9 Å. The polaron is bound by 652 meV, and its mass is 5800. With the band's anisotropy, the coupling is taken to add to the polaron's mass as α = 16.51 would in a round band. By direction and band, the masses run from about 1.5 to 45 or more, so one mass stands for them only roughly. The polaron's binding and mass are unsure, since so strongly coupled a carrier may well trap itself and hop, which a large polaron's model doesn't describe. None of these numbers for the holes counts as a value, since in r²SCAN another valley at a point near k = (0.65, 0.02, −0.22), or a flat stretch of the band, lies within 0.05 eV of their edge, and the model leaves that out."]}, "run_times": {"this_property": ["r²SCAN DFPT Γ-point phonons, permittivity and Born charges with their ground state (20 atoms, 75 k-points, further k-points of its own for the field's response): 75 s on 16 vCPUs (Intel Xeon).", "r²SCAN single point with band energies, 3 runs (20 atoms, 45 k-points): from 7 s (bands at 45 k-points) to 12 s (bands at 105 k-points) on 16 vCPUs (Intel Xeon), summing to 29 s.", "r²SCAN single point with band energies (20 atoms, 45 k-points, bands at 15 k-points): 24 s on 4 vCPUs (Intel Xeon).", "Together these used 29 vCPU-minutes."]}}